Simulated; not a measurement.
{"formula": "CrCoRuAl", "space_group": "F-43m", "property": "orbital make-up of the electronic states", "method": {"name": "r²SCAN, with Löwdin's projections of the states", "program": "our DFT code", "known_error": "In our tests on 61 crystals, our DFT code and VASP agreed within 0.05 eV on a centre and 1 point on a share nine times in ten, but another choice of orbitals often changes a share by 10 to 60% of itself, and typically moves a centre by 0.1 eV, or by 0.3 for an early metal's d and 0.7 for a metal's p."}, "notes": ["Our DFT code projects the states on free atoms' orbitals, made orthogonal by Löwdin's method, and our own script averages over energy, so counts and shares are approximate.", "A shell's centre is the mean energy of the middle 80% of its filled states, over all its element's atoms, and its marks are the means around their 10% and 90% points. Its count includes its share of the bonds, so a formally empty shell has one too.", "Energies are from the valence-band top, and states are counted down to −12 eV, or −17 for Cr 3d and Al 3p. A shell may have gaps between its marks, so its centre is a mean and needn't be a level. Weight in a distant band can pull a mark far out, and the centre too.", "The shares of the highest filled and the lowest empty state are means over any states that are degenerate with them. Those within 0.3 eV can differ, since a flatter band nearby can outweigh that state.", "The rest of the states lies in shells that aren't named, such as most elements' outer s, or in no orbital, as between the atoms. Most metals' empty p shells aren't projected on, so their neighbours' counts and shares take in part of that weight.", "The remaining notes are on the crystal's structure and ground state.", "r²SCAN puts the magnetic metals Cr, Fe and Co too low in energy beside many of their compounds, so one that has been made can seem unstable, most of all where that element is among its competing phases.", "r²SCAN can choose the wrong magnetic order, or give one to a crystal that really has none."], "caution": "The crystal's structure or ground state is in some doubt; see the notes after the results.", "structure": {"cell": {"a": 5.839}, "sites": [["Cr", "4a", 0, 0, 0], ["Co", "4c", 0.25, 0.25, 0.25], ["Ru", "4d", 0.75, 0.75, 0.75], ["Al", "4b", 0.5, 0.5, 0.5]], "relaxed_in": "r²SCAN", "starting_structure": "a calculated one from the Open Quantum Materials Database"}, "values": {"filled_shells": {"Cr 3d": {"electrons_per_atom": 5.0, "centre_eV": -2.1, "lower_mark_eV": -4.6, "upper_mark_eV": -0.4}, "Co 3d": {"electrons_per_atom": 7.9, "centre_eV": -2.0, "lower_mark_eV": -3.9, "upper_mark_eV": -0.7}, "Ru 4d": {"electrons_per_atom": 7.5, "centre_eV": -2.84, "lower_mark_eV": -4.9, "upper_mark_eV": -1.0}, "Al 3p": {"electrons_per_atom": 2.3, "centre_eV": -3.56, "lower_mark_eV": -6.0, "upper_mark_eV": -0.9}}, "shares_within_0.3_eV_of_the_valence_band_top_percent": {"Cr 3d": 47, "Co 3d": 22, "Ru 4d": 15, "Al 3p": 8, "the rest": 8}, "shares_within_0.3_eV_of_the_conduction_band_bottom_percent": {"Cr 3d": 46, "Co 3d": 24, "Ru 4d": 20, "Al 3p": 5, "the rest": 5}, "shares_of_the_highest_filled_state_percent": {"Cr 3d": 49, "Co 3d": 19, "Ru 4d": 15, "Al 3p": 5, "the rest": 13}, "shares_of_the_lowest_empty_state_percent": {"Cr 3d": 42, "Co 3d": 31, "Ru 4d": 17, "Al 3p": 6, "the rest": 5}}, "ground_state": {"method": "r²SCAN", "program": "our DFT code", "energy_above_hull_meV_per_atom": 63, "magnetic_order": "antiferromagnetic"}, "notes_on_the_results": {"notes": ["The remaining notes are on the crystal's structure and ground state.", "In its magnetic order, a distortion shifts atoms by up to 0.02 Å, which is averaged out in the structure that is given.", "Calculated moments can open a gap as narrow as this crystal's in one that is really a metal, as r²SCAN's do in TaSe₂, though a real gap may also be wider."]}, "run_times": {"this_property": ["Our DFT code, r²SCAN single point with density of states (8 atoms, 8×8×8 k-mesh, 16×16×16 k-mesh for the density of states, spin-polarised): 45 s on 16 vCPUs (AMD EPYC)."]}}